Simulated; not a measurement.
{"formula": "Sr4Zr3O10", "space_group": "Pbca", "property": "electric field gradients and quadrupole couplings", "method": {"name": "r²SCAN", "program": "dft", "known_error": "In our tests on 74 crystals, 83 quadrupole couplings of various elements lay typically 10% from the measured ones, and within 25% four times in five, though small ones can be far off."}, "notes": ["The gradients are for atoms at rest. Vzz is the tensor's principal value of largest size. A coupling is the size of eQVzz/h, for the isotope's tabulated quadrupole moment Q (Stone, IAEA, INDC(NDS)-0833, 2021). A site's number counts its element's sites in the structure's order.", "The remaining notes are on the crystal's structure and ground state.", "The gap in r²SCAN is typically 20 to 30% too narrow, by our tests."], "caution": "Some of these results are doubtful; see the notes after them.", "structure": {"cell": {"a": 5.817, "b": 5.832, "c": 29.125}, "sites": [["Sr", "8c", 0.0047, 0.0291, 0.4299], ["Sr", "8c", 0.0099, 0.5289, 0.794], ["Zr", "4a", 0, 0, 0], ["Zr", "8c", 0.0014, -0.0013, 0.1417], ["O", "8c", 0.0629, 0.5197, 0.288], ["O", "8c", 0.0717, 0.5177, 0.5704], ["O", "8c", 0.2133, 0.7132, 0.9894], ["O", "8c", 0.2137, 0.7138, 0.1506], ["O", "8c", 0.2149, 0.7146, 0.8689]], "relaxed_in": "r²SCAN", "starting_structure": "a calculated one from the Materials Project"}, "values": {"sites": {"Sr1": {"Vzz_1e21_V_per_m2": -4.73, "asymmetry": 0.47, "isotope": "87Sr", "quadrupole_coupling_size_MHz": 34.8, "highest_NQR_line_MHz": 5.7}, "Sr2": {"Vzz_1e21_V_per_m2": -5.99, "asymmetry": 0.97, "isotope": "87Sr", "quadrupole_coupling_size_MHz": 44.2, "highest_NQR_line_MHz": 6.77}, "Zr1": {"Vzz_1e21_V_per_m2": 1.62, "asymmetry": 0.61, "isotope": "91Zr", "quadrupole_coupling_size_MHz": 6.9, "highest_NQR_line_MHz": 1.95}, "Zr2": {"Vzz_1e21_V_per_m2": 1.71, "asymmetry": 0.82, "isotope": "91Zr", "quadrupole_coupling_size_MHz": 7.3, "highest_NQR_line_MHz": 1.99}, "O1": {"Vzz_1e21_V_per_m2": -2.01, "asymmetry": 0.61, "Vzz_axis": "along c (towards a neighbouring Zr)", "isotope": "17O", "quadrupole_coupling_size_MHz": 1.24, "highest_NQR_line_MHz": 0.351}, "O2": {"Vzz_1e21_V_per_m2": 0.99, "asymmetry": 0.88, "Vzz_axis": "at 90° to its shortest bond (to Zr)", "isotope": "17O", "quadrupole_coupling_size_MHz": 0.614, "highest_NQR_line_MHz": 0.165}, "O3": {"Vzz_1e21_V_per_m2": 1.23, "asymmetry": 0.42, "Vzz_axis": "at 84° to its shortest bond (to Zr)", "isotope": "17O", "quadrupole_coupling_size_MHz": 0.761, "highest_NQR_line_MHz": 0.221}, "O4": {"Vzz_1e21_V_per_m2": 1.32, "asymmetry": 0.45, "Vzz_axis": "at 89° to its shortest bond (to Zr)", "isotope": "17O", "quadrupole_coupling_size_MHz": 0.817, "highest_NQR_line_MHz": 0.237}, "O5": {"Vzz_1e21_V_per_m2": -0.94, "asymmetry": 0.94, "Vzz_axis": "towards a neighbouring Zr", "isotope": "17O", "quadrupole_coupling_size_MHz": 0.581, "highest_NQR_line_MHz": 0.155}}}, "ground_state": {"method": "r²SCAN", "program": "dft", "energy_above_hull_meV_per_atom": 5, "magnetic_order": "none"}, "notes_on_the_results": {"notes": ["By Löwdin's projections, O1's p orbital along the axis of Vzz holds 1.68 electrons, and the two across it 1.66 each on average; O3's p orbital along the axis of Vzz holds 1.67 electrons, and the two across it 1.67 each on average; O4's p orbital along the axis of Vzz holds 1.67 electrons, and the two across it 1.67 each on average. These counts move charge from anions to cations, so they compare only between sites with like neighbours, and to about 0.03 electron. In our tests an imbalance of under 0.2 electron followed the gradient poorly.", "Where the asymmetry is near 1, Vzz's sign and axis say little.", "The remaining notes are on the crystal's structure and ground state.", "Learned potentials relaxed some other structures of this formula and put them higher, and DFT didn't calculate them, so one may still be lower."]}, "run_times": {"this_property": ["r²SCAN single point with electric field gradients (68 atoms, 40 k-points): 32 s on 16 vCPUs (AMD EPYC).", "r²SCAN single point (68 atoms, 40 k-points): 60 s on 16 vCPUs (AMD EPYC).", "Together these used 25 vCPU-minutes."]}}